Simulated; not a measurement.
{"formula": "BaAlF5", "space_group": "P2_1", "property": "electric field gradients and quadrupole couplings", "method": {"name": "r²SCAN", "program": "dft", "known_error": "In our tests on 74 crystals, 83 quadrupole couplings of various elements lay typically 10% from the measured ones, and within 25% four times in five, though small ones can be far off."}, "notes": ["The gradients are for atoms at rest. Vzz is the tensor's principal value of largest size. A coupling is the size of eQVzz/h, for the isotope's tabulated quadrupole moment Q (Stone, IAEA, INDC(NDS)-0833, 2021). A site's number counts its element's sites in the structure's order.", "The remaining notes are on the crystal's structure and ground state.", "A real form can lie above another if it is made at high pressure or temperature. DFT can also misrank two forms, as r²SCAN puts rutile above anatase, and hcp Co above bcc.", "The gap of a halide in r²SCAN is typically 25 to 35% too narrow, by our tests."], "caution": "Some of these results are doubtful; see the notes after them.", "structure": {"cell": {"a": 5.257, "b": 9.672, "c": 7.383, "beta": 91.17}, "sites": [["Ba", "2a", 0.0147, 0, 0.387], ["Ba", "2a", 0.4856, 0.3459, 0.1401], ["Al", "2a", 0.017, 0.6308, 0.0758], ["Al", "2a", 0.4745, 0.2356, 0.6311], ["F", "2a", 0.0128, 0.7593, 0.9019], ["F", "2a", 0.0475, 0.5141, 0.2585], ["F", "2a", 0.2, 0.2453, 0.7953], ["F", "2a", 0.2306, 0.5331, 0.9424], ["F", "2a", 0.2496, 0.0497, 0.0307], ["F", "2a", 0.2475, 0.252, 0.448], ["F", "2a", 0.2735, 0.7369, 0.5279], ["F", "2a", 0.2949, 0.7296, 0.1749], ["F", "2a", 0.4407, 0.0555, 0.6376], ["F", "2a", 0.4882, 0.4171, 0.6588]], "relaxed_in": "r²SCAN", "starting_structure": "a measured one from the Crystallography Open Database"}, "values": {"sites": {"Ba1": {"Vzz_1e21_V_per_m2": 6.29, "asymmetry": 0.89, "isotope": "137Ba", "quadrupole_coupling_size_MHz": 35.9, "highest_NQR_line_MHz": 20.2}, "Ba2": {"Vzz_1e21_V_per_m2": -4.65, "asymmetry": 0.67, "isotope": "137Ba", "quadrupole_coupling_size_MHz": 26.6, "highest_NQR_line_MHz": 14.2}, "Al1": {"Vzz_1e21_V_per_m2": -1.37, "asymmetry": 0.22, "Vzz_axis": "towards a neighbouring F", "isotope": "27Al", "quadrupole_coupling_size_MHz": 4.87, "highest_NQR_line_MHz": 1.45}, "Al2": {"Vzz_1e21_V_per_m2": -1.83, "asymmetry": 0.15, "Vzz_axis": "towards a neighbouring F", "isotope": "27Al", "quadrupole_coupling_size_MHz": 6.49, "highest_NQR_line_MHz": 1.94}, "F1": {"Vzz_1e21_V_per_m2": 4.66, "asymmetry": 0.53}, "F2": {"Vzz_1e21_V_per_m2": 6.66, "asymmetry": 0.2}, "F3": {"Vzz_1e21_V_per_m2": 8.67, "asymmetry": 0.14}, "F4": {"Vzz_1e21_V_per_m2": 4.6, "asymmetry": 0.47}, "F5": {"Vzz_1e21_V_per_m2": 4.65, "asymmetry": 0.33}, "F6": {"Vzz_1e21_V_per_m2": 4.56, "asymmetry": 0.27}, "F7": {"Vzz_1e21_V_per_m2": 4.93, "asymmetry": 0.22}, "F8": {"Vzz_1e21_V_per_m2": 8.88, "asymmetry": 0.26}, "F9": {"Vzz_1e21_V_per_m2": 6.8, "asymmetry": 0.36}, "F10": {"Vzz_1e21_V_per_m2": 5.85, "asymmetry": 0.78}}}, "ground_state": {"method": "r²SCAN", "program": "dft", "energy_above_hull_meV_per_atom": 9, "magnetic_order": "none"}, "notes_on_the_results": {"notes": ["By Löwdin's projections, Al1's p orbital along the axis of Vzz holds 0.38 electrons, and the two across it 0.37 each on average; Al2's p orbital along the axis of Vzz holds 0.38 electrons, and the two across it 0.37 each on average. These counts move charge from anions to cations, so they compare only between sites with like neighbours, and to about 0.03 electron. In our tests an imbalance of under 0.2 electron followed the gradient poorly.", "Where the asymmetry is near 1, Vzz's sign and axis say little.", "The remaining notes are on the crystal's structure and ground state.", "The crystal lies 9 meV per atom above another structure of this formula, a measured one (COD 1000129) in space group P2_12_12_1."]}, "run_times": {"this_property": ["r²SCAN single point with electric field gradients (28 atoms, 108 k-points): 13 s on 16 vCPUs (AMD EPYC).", "r²SCAN single point (28 atoms, 108 k-points): 18 s on 16 vCPUs (AMD EPYC).", "Together these used 8.3 vCPU-minutes."]}}